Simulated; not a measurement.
{"formula": "Sr2Pd12Sb7", "space_group": "P-3", "property": "orbital make-up of the electronic states", "method": {"name": "r²SCAN, with Löwdin's projections of the states", "program": "our DFT code", "known_error": "In our tests on 61 crystals, our DFT code and VASP agreed within 0.05 eV on a centre and 1 point on a share nine times in ten, but another choice of orbitals often changes a share by 10 to 60% of itself, and typically moves a centre by 0.1 eV, or by 0.3 for an early metal's d and 0.7 for a metal's p."}, "notes": ["Our DFT code projects the states on free atoms' orbitals, made orthogonal by Löwdin's method, and our own script averages over energy, so counts and shares are approximate.", "A shell's centre is the mean energy of the middle 80% of its filled states, over all its element's atoms, and its marks are the means around their 10% and 90% points. Its count includes its share of the bonds, so a formally empty shell has one too.", "Energies are from the Fermi level, and states are counted down to −12 eV, or −17 for Sb 5s and Sb 5p. A shell may have gaps between its marks, so its centre is a mean and needn't be a level. Weight in a distant band can pull a mark far out, and the centre too.", "Densities of states are of both spins, and are converged to about 5%, except beside narrow peaks and in dips. Those at the Fermi level are averaged over about 0.1 eV, so beside a steep edge they take in its tail.", "The rest of the states lies in shells that aren't named, such as most elements' outer s, or in no orbital, as between the atoms. Most metals' empty p shells aren't projected on, so their neighbours' counts and shares take in part of that weight.", "The empty d shell of Sr is projected on for the shares, and not for the counts.", "The d shell of Sr is wide enough to take in part of the neighbours' states, so its weight at the Fermi level can be too high.", "These states are calculated without spin–orbit coupling, which would split Sb 5p."], "caution": "The crystal's structure or ground state is in some doubt; see the notes after the results.", "values": {"filled_shells": {"Pd 4d": {"electrons_per_atom": 9.4, "centre_eV": -3.18, "lower_mark_eV": -4.9, "upper_mark_eV": -1.6}, "Sb 5s": {"electrons_per_atom": 1.6, "centre_eV": -10.05, "lower_mark_eV": -11.0, "upper_mark_eV": -3.9}, "Sb 5p": {"electrons_per_atom": 3.5, "centre_eV": -3.77, "lower_mark_eV": -5.7, "upper_mark_eV": -0.6}}, "states_at_the_fermi_level_per_eV_per_atom": 0.48, "mean_states_per_eV_per_atom_in_ranges_from_the_fermi_level": {"−1.5 to 0 eV": 0.54, "−0.3 to 0 eV": 0.5, "0 to 0.3 eV": 0.36, "0 to 1.5 eV": 0.38}, "shares_at_the_fermi_level_percent": {"Sb 5p": 40, "Pd 4d": 39, "Sr 4d": 9, "Sb 5s": 3, "the rest": 9}, "states_at_the_fermi_level_per_eV_per_atom_of_its_element": {"Sr 4d": 0.45, "Pd 4d": 0.33, "Sb 5s": 0.045, "Sb 5p": 0.57}}, "structure": {"cell": {"a": 10.556, "c": 4.362}, "sites": [["Sr", "2d", "1/3", "2/3", 0.2617], ["Pd", "6g", 0.0569, 0.4337, 0.74], ["Pd", "6g", 0.1199, 0.2541, 0.2864], ["Sb", "1a", 0, 0, 0], ["Sb", "6g", 0.1082, 0.7059, 0.7681]], "relaxed_in": "r²SCAN", "starting_structure": "a calculated one from the Alexandria database"}, "ground_state": {"method": "r²SCAN", "program": "our DFT code", "energy_above_hull_meV_per_atom": 8, "magnetic_order": "none"}, "notes_on_the_results": {"notes": ["Within 1.5 eV of the Fermi level the density of states, per eV and atom and averaged over about 0.1 eV, is highest (0.68) at −0.80 eV. Within 1.5 eV of the Fermi level it is lowest (0.29) at +0.25 eV.", "The remaining notes are on the crystal's structure and ground state.", "The crystal lies 8 meV per atom above another structure of this formula, one built by analogy with a form of Sr₂Pd₁₂Si₇, in space group P-6."]}, "run_times": {"this_property": ["Our DFT code, r²SCAN single point with density of states, 2 runs (21 atoms, 128 k-points, 960-point k-mesh for the density of states): 51 s to 2.5 min each on 16 vCPUs.", "Of these, the runs added for the analysis of the shells (methods run: r²SCAN) used 41 vCPU-minutes.", "Of these, the runs added for the analysis of the Fermi level (methods run: r²SCAN) used 14 vCPU-minutes.", "A calculation may also rest on runs that weren't added for it."]}}